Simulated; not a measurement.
{"material": "amorphous SiO₂/largely crystalline HfO₂ with an oxide layer of 75% Gd and 25% Be", "family": "dipole layers between amorphous silica and largely crystalline hafnia", "design": {"dopant": "Be", "codopant": "Gd", "share": 75}, "added_cations_1e14_per_cm2": {"Be": 1.81, "Gd": 5.44}, "method": "Learned potentials made this structure. NEP89 quenched the two films, and PET-MAD relaxed them, and then, with every mass set to 25 u, melted the middle of the stack at 5000 K, held it at 3200 K for 4.5 ps, cooled it to 1400 K in 9 ps and then to 100 K, and relaxed it. r²SCAN in VASP at 420 eV (PAW, Γ point, dipole correction) then relaxed it for up to 12 steps, towards 0.12 eV/Å. Atoms tagged 0 stayed where the potentials put them, and those tagged 2 moved as one body. A threshold shift is the vacuum step of a blank, which is the same stack with a layer of HfO₂, less this stack's. The learned potential is poor for open 4f shells, so it melted Y in place of Gd, and only the DFT relaxation tells the two apart. There Gd is trivalent, with its 4f electrons held in the core, so their levels are left out of the gap. Our DFT code has no PAW file of Eu, Gd or Yb with 4f in the core, so VASP calculated these cells. The undoped ones are our DFT code's.", "check_against_measurements": "This method missed its check: for six elements, differences between mean shifts were 0.32 V off, where 0.25 was allowed and predicting no change gives 0.44. That supports a large change's direction, and not its size. The other quantities are unchecked. No measured shift was compared for Be. Measured with Gd alone, in other stacks: about −0.35 V from a cap of unknown dose, though +0.11 V without the gate's silicon overlayer (Caraveo-Frescas et al., Applied Physics Letters, 2012).", "limits": "There is no silicon channel, gate metal or fixed charge, and the layer was put at the interface by hand. The potentials have no explicit long-range electrostatics. PET-MAD's energies favour large dipoles more than r²SCAN's do, so it probably exaggerates differences between layers. The slab's free faces can set its gap. The melt's height is fixed by an assumed volume for each oxide, which the added thickness mostly repeats.", "note": "This is one small glass. Its step scatters from glass to glass by 0.6 to 1.2 V, depending on the layer, so only the mean of many is a prediction. A state's shares are of its weight inside VASP's PAW spheres, and another division would give other shares.", "zero_of_the_shifts": "The blank only adds HfO₂ to HfO₂, which should shift nothing, yet its vacuum step lies 0.26 ± 0.05 V from that of the stack with no layer, for an unknown cause. So the zero of these shifts is unsure by about that much, and those from the blank were mostly more negative than the measured ones.", "threshold_shift_of_all_cells_V": {"mean": -0.339, "standard_error": 0.062, "cells": 125, "mean_from_the_stack_with_no_layer": -0.072}, "r2SCAN": {"vacuum_step_hafnia_less_silica_eV": -1.843, "slab_gap_eV": 3.279, "highest_filled_state_shares": {"O": 0.87, "Si": 0.0, "Hf": 0.01, "Be": 0.0, "Gd": 0.12}, "lowest_empty_state_shares": {"O": 0.17, "Si": 0.0, "Hf": 0.8, "Be": 0.0, "Gd": 0.03}, "threshold_shift_V": -0.101, "largest_force_left_eV_per_angstrom": 0.096, "dopants": {"Be": {"effective_coordination_number": 2.78, "oxygen_bond_angstrom": 1.547, "share_of_its_oxygens_on_Si": 0.83, "share_of_its_oxygens_on_Hf": 0.17}, "Gd": {"effective_coordination_number": 5.78, "oxygen_bond_angstrom": 2.335, "share_of_its_oxygens_on_Si": 0.62, "share_of_its_oxygens_on_Hf": 0.55}}, "Si_O_Si_bridges": 37, "oxygens_on_one_Si": 22, "O_O_bonds": 0}, "structure_from_the_learned_potentials": {"cell_angstrom": [10.5, 10.5, 29.0], "elements": "O O O O O Si Si O Si Si Si Si O O O O O O Si O O O Si O Si Si O Si Si O O O O O O Si O O O O Si O O O O Si Si Si O O O Si Si Si O O O O O O O Si O O O Si O O Si Si O O Hf Hf O Hf Hf O Hf O O O O O Hf O O O O Hf O O Hf Hf Hf Hf Hf O Hf O O Hf Hf O O O O O O O O Hf O O Hf O Hf O O O O O Hf O O Hf O O O O O Hf O O O O Hf O Hf O O O Hf O Be O O O O Gd O O O Gd O Gd O O Gd O Gd Gd Be", "tags": "1110001010101101001111000100110001011100111010110101001111011100011100002121211222111211111221211111222121112222222222212111111221222111211212221111111111111111111", "positions_angstrom": [[3.87, 1.015, 10.908], [1.132, 8.147, 9.739], [9.547, 9.565, 10.522], [3.056, 2.138, 5.358], [9.836, 2.84, 7.651], [6.588, 8.017, 8.607], [0.482, 8.986, 10.98], [6.633, 6.939, 7.403], [2.714, 8.233, 9.337], [5.746, 5.693, 6.915], [3.831, 4.106, 16.009], [9.728, 3.36, 6.096], [7.499, 0.402, 10.177], [8.201, 1.563, 14.016], [7.892, 8.933, 8.453], [9.458, 6.176, 13.477], [4.562, 0.267, 6.525], [6.863, 2.815, 7.591], [6.145, 7.097, 11.569], [1.777, 2.034, 12.137], [0.248, 0.673, 14.363], [6.452, 7.252, 10.009], [1.737, 2.535, 6.192], [1.404, 1.349, 7.268], [3.181, 6.99, 6.771], [0.594, 5.516, 10.266], [0.522, 5.616, 8.6], [4.098, 9.515, 7.392], [9.787, 1.855, 13.784], [0.273, 8.196, 12.357], [2.936, 9.624, 8.543], [5.341, 8.984, 8.281], [10.031, 4.957, 6.221], [9.743, 1.938, 12.098], [1.696, 6.51, 6.37], [0.495, 2.435, 11.17], [3.599, 8.058, 10.676], [2.03, 5.993, 11.061], [3.284, 7.019, 8.405], [5.412, 4.876, 8.277], [9.831, 7.809, 13.636], [0.531, 1.626, 9.773], [0.552, 3.963, 10.758], [1.871, 3.975, 6.96], [7.315, 6.259, 12.287], [6.883, 3.196, 5.996], [7.938, 3.377, 17.006], [2.645, 0.655, 11.893], [3.531, 8.483, 6.269], [0.077, 3.195, 14.311], [0.426, 2.668, 5.236], [3.255, 6.847, 11.725], [5.512, 3.273, 8.391], [0.095, 1.511, 8.223], [9.733, 6.148, 10.815], [5.94, 8.583, 12.214], [9.006, 2.478, 17.983], [1.622, 10.096, 11.273], [6.562, 4.777, 5.866], [6.137, 4.015, 13.655], [6.01, 1.576, 12.32], [8.566, 10.139, 9.284], [9.449, 0.382, 8.125], [4.343, 6.039, 6.191], [8.344, 2.953, 5.388], [4.943, 2.21, 11.263], [5.605, 2.752, 9.893], [4.803, 6.052, 11.848], [0.892, 5.282, 7.061], [4.426, 1.811, 6.149], [4.299, 2.592, 7.572], [5.72, 2.302, 5.301], [7.315, 1.843, 23.334], [0.111, 3.48, 19.349], [2.062, 0.699, 23.754], [7.152, 8.684, 19.204], [3.814, 1.85, 23.334], [6.072, 7.052, 19.78], [2.188, 5.636, 18.035], [2.059, 5.953, 23.762], [0.311, 3.103, 21.755], [9.062, 8.393, 23.703], [7.981, 9.976, 17.639], [8.746, 7.263, 19.36], [3.955, 3.358, 19.603], [5.566, 0.699, 23.757], [3.802, 1.506, 19.148], [2.214, 6.914, 16.562], [2.066, 9.454, 20.128], [7.304, 5.495, 19.61], [4.77, 5.435, 15.838], [0.309, 5.628, 21.947], [3.81, 7.103, 23.331], [9.485, 0.455, 18.422], [9.062, 9.76, 22.225], [6.194, 2.104, 14.448], [4.551, 9.098, 13.749], [5.615, 4.351, 20.127], [4.401, 7.459, 16.551], [7.238, 4.513, 17.939], [9.06, 5.951, 23.764], [0.311, 1.846, 23.334], [5.563, 9.764, 22.229], [3.585, 8.967, 15.464], [5.562, 5.955, 23.761], [9.049, 9.851, 20.03], [1.994, 0.736, 16.613], [3.968, 6.553, 18.48], [7.314, 0.378, 21.936], [5.561, 3.141, 23.709], [9.063, 3.138, 23.717], [2.061, 9.767, 22.225], [2.058, 8.394, 23.697], [0.311, 8.354, 21.744], [7.312, 7.1, 23.334], [0.311, 0.381, 21.939], [9.061, 4.51, 22.242], [7.321, 3.101, 21.755], [5.558, 8.395, 23.703], [6.009, 8.271, 17.512], [3.812, 8.355, 21.745], [8.585, 4.246, 15.791], [0.093, 8.177, 19.672], [0.335, 9.463, 18.016], [3.388, 9.117, 17.993], [2.372, 0.326, 18.535], [2.265, 4.243, 15.532], [7.316, 8.35, 21.747], [3.811, 5.627, 21.948], [0.673, 1.527, 19.127], [3.815, 0.381, 21.941], [5.562, 4.515, 22.239], [2.064, 3.14, 23.709], [3.617, 3.984, 17.676], [9.074, 4.495, 20.125], [4.293, 2.707, 15.288], [0.31, 7.102, 23.331], [1.411, 6.819, 19.409], [4.045, 8.189, 19.651], [9.06, 0.694, 23.755], [5.519, 9.563, 20.058], [7.314, 5.627, 21.948], [2.059, 4.514, 22.238], [3.814, 3.103, 21.752], [5.121, 4.476, 12.574], [6.863, 2.387, 16.329], [3.202, 0.242, 13.364], [8.594, 8.866, 13.654], [0.256, 7.717, 14.941], [10.5, 5.217, 15.38], [2.075, 4.162, 19.919], [5.703, 7.686, 14.87], [6.019, 10.463, 14.383], [7.549, 10.454, 12.277], [8.277, 7.041, 15.876], [7.045, 5.779, 14.75], [4.218, 3.452, 11.974], [0.432, 4.592, 17.726], [2.042, 1.993, 14.766], [3.209, 7.592, 13.136], [7.417, 8.934, 15.713], [1.512, 9.057, 15.986], [8.851, 6.056, 12.021]]}, "structure_after_r2SCAN": {"cell_angstrom": [10.5, 10.5, 29.0], "elements": "O O O O O Si Si O Si Si Si Si O O O O O O Si O O O Si O Si Si O Si Si O O O O O O Si O O O O Si O O O O Si Si Si O O O Si Si Si O O O O O O O Si O O O Si O O Si Si O O Hf Hf O Hf Hf O Hf O O O O O Hf O O O O Hf O O Hf Hf Hf Hf Hf O Hf O O Hf Hf O O O O O O O O Hf O O Hf O Hf O O O O O Hf O O Hf O O O O O Hf O O O O Hf O Hf O O O Hf O Be O O O O Gd O O O Gd O Gd O O Gd O Gd Gd Be", "tags": "1110001010101101001111000100110001011100111010110101001111011100011100002121211222111211111221211111222121112222222222212111111221222111211212221111111111111111111", "positions_angstrom": [[3.837, 1.12, 10.862], [1.092, 8.165, 9.714], [9.51, 9.621, 10.505], [3.056, 2.138, 5.358], [9.836, 2.84, 7.651], [6.588, 8.017, 8.607], [0.448, 9.036, 10.941], [6.633, 6.939, 7.403], [2.681, 8.234, 9.323], [5.746, 5.693, 6.915], [3.782, 4.356, 15.922], [9.728, 3.36, 6.096], [7.463, 0.476, 10.094], [8.175, 1.619, 14.069], [7.892, 8.933, 8.453], [9.368, 6.323, 13.45], [4.562, 0.267, 6.525], [6.863, 2.815, 7.591], [6.062, 7.186, 11.558], [1.717, 2.097, 12.087], [0.229, 0.682, 14.389], [6.4, 7.264, 10.002], [1.737, 2.535, 6.192], [1.404, 1.349, 7.268], [3.181, 6.99, 6.771], [0.522, 5.555, 10.27], [0.522, 5.616, 8.6], [4.098, 9.515, 7.392], [9.763, 1.865, 13.804], [0.242, 8.286, 12.337], [2.936, 9.624, 8.543], [5.341, 8.984, 8.281], [10.031, 4.957, 6.221], [9.69, 1.887, 12.104], [1.696, 6.51, 6.37], [0.402, 2.473, 11.162], [3.536, 8.075, 10.679], [1.953, 6.02, 11.104], [3.284, 7.019, 8.405], [5.412, 4.876, 8.277], [9.771, 7.94, 13.609], [0.502, 1.675, 9.77], [0.403, 4.014, 10.804], [1.871, 3.975, 6.96], [7.25, 6.387, 12.28], [6.883, 3.196, 5.996], [7.906, 3.686, 16.936], [2.595, 0.73, 11.81], [3.531, 8.483, 6.269], [0.046, 3.227, 14.259], [0.426, 2.668, 5.236], [3.179, 6.897, 11.754], [5.512, 3.273, 8.391], [0.095, 1.511, 8.223], [9.667, 6.228, 10.789], [5.848, 8.684, 12.161], [8.946, 2.83, 17.957], [1.593, 10.153, 11.199], [6.562, 4.777, 5.866], [6.124, 4.145, 13.616], [6.004, 1.728, 12.299], [8.537, 10.164, 9.256], [9.449, 0.382, 8.125], [4.343, 6.039, 6.191], [8.344, 2.953, 5.388], [4.9, 2.312, 11.262], [5.593, 2.831, 9.91], [4.74, 6.124, 11.87], [0.892, 5.282, 7.061], [4.426, 1.811, 6.149], [4.299, 2.592, 7.572], [5.72, 2.302, 5.301], [7.232, 2.238, 23.188], [0.049, 3.805, 19.257], [1.979, 1.094, 23.607], [7.093, 9.042, 19.13], [3.732, 2.245, 23.187], [6.013, 7.412, 19.681], [2.121, 5.989, 18.026], [1.976, 6.348, 23.615], [0.229, 3.498, 21.608], [8.979, 8.788, 23.556], [7.908, 10.314, 17.584], [8.676, 7.651, 19.27], [3.88, 3.694, 19.489], [5.484, 1.094, 23.61], [3.711, 1.853, 19.047], [2.194, 7.132, 16.466], [1.933, 9.851, 20.012], [7.228, 5.843, 19.473], [4.722, 5.679, 15.769], [0.227, 6.023, 21.8], [3.727, 7.498, 23.185], [9.415, 0.807, 18.312], [8.98, 10.156, 22.078], [6.163, 2.278, 14.424], [4.497, 9.234, 13.695], [5.534, 4.72, 19.987], [4.327, 7.703, 16.481], [7.17, 4.854, 17.804], [8.977, 6.346, 23.618], [0.229, 2.241, 23.188], [5.481, 10.159, 22.082], [3.518, 9.181, 15.392], [5.479, 6.35, 23.614], [8.997, 10.237, 19.927], [1.995, 1.054, 16.509], [3.904, 6.856, 18.432], [7.232, 0.773, 21.79], [5.479, 3.536, 23.562], [8.98, 3.533, 23.57], [1.978, 10.162, 22.078], [1.976, 8.789, 23.551], [0.228, 8.749, 21.598], [7.23, 7.495, 23.187], [0.228, 0.776, 21.792], [8.979, 4.905, 22.095], [7.239, 3.496, 21.609], [5.476, 8.79, 23.557], [5.864, 8.626, 17.48], [3.73, 8.75, 21.599], [8.63, 4.5, 15.739], [0.016, 8.575, 19.549], [0.256, 9.835, 17.883], [3.273, 9.421, 17.91], [2.302, 0.661, 18.419], [2.274, 4.432, 15.28], [7.234, 8.745, 21.6], [3.728, 6.022, 21.802], [0.614, 1.87, 18.997], [3.733, 0.776, 21.794], [5.479, 4.91, 22.092], [1.981, 3.536, 23.562], [3.48, 4.298, 17.572], [9.007, 4.874, 19.985], [4.312, 2.932, 15.278], [0.228, 7.497, 23.184], [1.294, 7.194, 19.314], [4.041, 8.542, 19.518], [8.978, 1.089, 23.608], [5.462, 9.939, 19.951], [7.231, 6.022, 21.801], [1.976, 4.909, 22.091], [3.731, 3.498, 21.605], [5.079, 4.574, 12.566], [6.868, 2.659, 16.262], [3.147, 0.335, 13.283], [8.54, 8.999, 13.594], [0.188, 7.846, 14.914], [10.614, 5.367, 15.275], [2.011, 4.531, 19.831], [5.634, 7.913, 14.834], [5.896, 10.653, 14.305], [7.536, 10.589, 12.215], [8.157, 7.344, 15.909], [7.041, 6.007, 14.723], [4.158, 3.535, 11.999], [0.444, 4.859, 17.622], [2.097, 2.188, 14.618], [3.14, 7.675, 13.146], [7.328, 9.249, 15.668], [1.411, 9.375, 15.829], [8.774, 6.178, 11.99]]}, "run_times": ["melt and quench of 2 cells with the learned potential PET-MAD, 64 runs (163 atoms): 2,070 to 7,181 s each on 4 vCPUs (AMD EPYC, Intel Xeon).", "r²SCAN relaxation in VASP, 127 runs (163 atoms): 736 to 7,932 s each on 16 vCPUs (AMD EPYC, Intel Xeon).", "HSE06 single point in VASP, 4 runs (163 atoms): 1,262 to 3,246 s each on 16 vCPUs (AMD EPYC)."]}